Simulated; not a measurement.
{"formula": "La2MgAl3", "space_group": "P6_3/mmc", "property": "plasma frequency and Fermi velocity", "method": {"name": "r²SCAN", "program": "The DFT code and BoltzTraP2 26.3.1", "known_error": "In our tests on 28 metals, its plasma frequencies missed the measured ones by 13% in the median and were mostly too high, most of all in the magnets Fe and FeSn, at 1.7 and 2.6 times the measured."}, "notes": ["BoltzTraP2 interpolated the bands from 416 irreducible k-points. The sums over the Fermi surface are at 300 K, without spin–orbit coupling. The plasma frequency is Drude's, unscreened. All electrons are taken to have one mean free path λ, which isn't calculated. Correlations that make electrons heavier are left out."], "values": {"plasma_frequency_eV": 3.0, "rms_fermi_velocity_1e5_m_per_s": 4.18, "resistivity_times_mean_free_path_1e-16_ohm_m2": 24.5, "lowest_plasma_frequency_eV": 2.89, "highest_plasma_frequency_eV": 3.21, "resistivity_times_mean_free_path_along_best_axis_1e-16_ohm_m2": 20.1, "resistivity_times_mean_free_path_along_worst_axis_1e-16_ohm_m2": 27.6}, "structure": {"cell": {"a": 5.935, "c": 9.286}, "sites": [["La", "4f", "1/3", "2/3", 0.0789], ["Mg", "2a", 0, 0, 0], ["Al", "6h", 0.8246, 0.6492, 0.25]], "relaxed_in": "r²SCAN", "starting_structure": "a calculated one from the Alexandria database"}, "ground_state": {"method": "r²SCAN", "program": "dft", "energy_above_hull_meV_per_atom": 0, "magnetic_order": "none"}, "notes_on_the_results": {"notes": ["The plasma frequency is 2.89 eV in the ab plane and 3.21 along c, with a root mean square of 3.00. On their own k-mesh, these sums have 0.47 states per eV and atom at the Fermi level.", "The resistivity times λ is 27.6 × 10⁻¹⁶ Ω m² in the ab plane and 20.1 along c, with a harmonic mean of 24.5."]}, "run_times": {"this_property": ["r²SCAN single point with band energies (12 atoms, 245 k-points, bands at 30 k-points): 17 s on 4 vCPUs (AMD EPYC).", "r²SCAN single point with band energies, 6 runs (12 atoms, 245 k-points): from 7 s (bands at 64 k-points) to 17 s (bands at 180 k-points) on 16 vCPUs, summing to 84 s.", "BoltzTraP2, band interpolation and Boltzmann transport, 4 runs (12 atoms): from 3 s (7 bands, 30 irreducible k-points) to 5 s (7 bands, 416 irreducible k-points) on 4 vCPUs (AMD EPYC), summing to 14 s.", "Together these used 24 vCPU-minutes."]}}